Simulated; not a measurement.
{"series": "A molecule breaks one of a surface atom's bonds (the proton's relay: none; the surface: β-Si₃N₄(0001) with 6.0 NH₂ and 6.0 NH per nm²; the site: 1; the bond: to *NH (a back bond); the atom's end groups: (OCH₃); the atom's bonds to the solid: 3)", "what_changes": "the etchant", "about": "These values are gathered from the members' own records, and the series may have further members that aren't given here. A pair of members is compared in the methods that have both. The methods disagree on it if two put it in opposite orders, each by more than any stated margin, and it's otherwise too close to tell if one is within that margin. Signs are counted likewise. A percentage is null where the mean size is within the margin. Agreement between methods doesn't show that they're right.", "quantities": [{"quantity": "the barrier from the lowest earlier minimum on the surface to the saddle, in eV", "methods_and_checks": ["Plane-wave PAW DFT on slabs in VASP 6.6.1, with no zero-point terms. A learned potential proposed the structures, r²SCAN+rVV10 converged them, and any other method is a single point on those. Where 17 saddles from the same search were set against experiments, mostly for small molecules on silicon and metals, r²SCAN+rVV10's energy from the gas was off by 0.38 eV on average (70% of their mean size), and too low in 16. Against seven measured activation energies of eliminations from silanes, halodisilanes and germanes in the gas, r²SCAN+rVV10 with zero-point terms was off by 0.18 eV on average (8%), and missed our mark on the changes between like reactions (0.28 eV off, or about 100% of their mean size). On those molecules ωB97M-V (7%) and CCSD(T) (5%) met our marks. The highest step of one atom's removal didn't predict the measured activation energies of eight whole etches of Si and SiO₂, and missed our mark. Three of those, all by halogens or their atoms, had a stage for which no path to a stable product was found, and the other five were off by 0.8 eV on average (about 80%). These checks, and any counts of repeated searches, are from calculations in our DFT code, another code. The quickest 26 of 28 steps that were searched afresh in both codes had the same sort of outcome, though in one a search found only a part of the path. Their r²SCAN+rVV10 barriers and other energies differed by a mean 0.018 eV (under 2%), and by at most 0.05 eV but for two reaction energies (0.13 and 0.28 eV), whose searches probably found different products. The other 2 weren't compared. RPBE has no dispersion term, so can put a state that dispersion binds, as it does a large adsorbed molecule, far too high. The methods' agreement is therefore also counted without it. A value “on a cluster” is a hybrid's on the slab, corrected to the named method on a cluster that is cut from it, and so isn't independent of that hybrid's."], "members": [{"member": "HCl", "note": "No stable product was found. The bond may stay as a dative one, so this is an addition across it. In its adsorbed complex a proton is shared or has passed to a base."}, {"member": "HF", "note": "Its own record lists a doubt. The bond may stay as a dative one, so this is an addition across it.", "r²SCAN+rVV10": 1.45, "CCSD(T) on a cluster": 1.65, "HSE06-D3(BJ)": 1.55, "rev-vdW-DF2": 1.42, "RPBE": 1.68, "ωB97M-V on a cluster": 1.53}, {"member": "H₂O", "note": "Its own record lists a doubt. The bond may stay as a dative one, so this is an addition across it.", "r²SCAN+rVV10": 1.93, "CCSD(T) on a cluster": 2.12, "HSE06-D3(BJ)": 2.0, "rev-vdW-DF2": 1.86, "RPBE": 2.26, "ωB97M-V on a cluster": 2.05}], "agreement": {"margin": 0.03, "all methods but CCSD(T) on a cluster and RPBE and ωB97M-V on a cluster": {"on_each_member's_sign": {"agree": 2, "disagree": 0}, "on_each_pair's_order": {"agree": 1, "disagree": 0}}, "all methods": {"on_each_member's_sign": {"agree": 2, "disagree": 0}, "on_each_pair's_order": {"agree": 1, "disagree": 0}}, "HSE06-D3(BJ) against r²SCAN+rVV10": {"on_each_member's_sign": {"agree": 2, "disagree": 0}, "on_each_pair's_order": {"agree": 1, "disagree": 0}, "mean_difference": 0.085, "mean_absolute_difference_as_percent_of_the_mean_size": 5.0, "mean_absolute_difference_in_changes_between_members_as_percent_of_their_mean_size": 6.3}, "rev-vdW-DF2 against r²SCAN+rVV10": {"on_each_member's_sign": {"agree": 2, "disagree": 0}, "on_each_pair's_order": {"agree": 1, "disagree": 0}, "mean_difference": -0.05, "mean_absolute_difference_as_percent_of_the_mean_size": 3.0, "mean_absolute_difference_in_changes_between_members_as_percent_of_their_mean_size": 8.3}, "CCSD(T) on a cluster against r²SCAN+rVV10": {"on_each_member's_sign": {"agree": 2, "disagree": 0}, "on_each_pair's_order": {"agree": 1, "disagree": 0}, "mean_difference": 0.195, "mean_absolute_difference_as_percent_of_the_mean_size": 11.5, "mean_absolute_difference_in_changes_between_members_as_percent_of_their_mean_size": 2.1}, "RPBE against r²SCAN+rVV10": {"on_each_member's_sign": {"agree": 2, "disagree": 0}, "on_each_pair's_order": {"agree": 1, "disagree": 0}, "mean_difference": 0.28, "mean_absolute_difference_as_percent_of_the_mean_size": 16.6, "mean_absolute_difference_in_changes_between_members_as_percent_of_their_mean_size": 20.8}, "ωB97M-V on a cluster against r²SCAN+rVV10": {"on_each_member's_sign": {"agree": 2, "disagree": 0}, "on_each_pair's_order": {"agree": 1, "disagree": 0}, "mean_difference": 0.1, "mean_absolute_difference_as_percent_of_the_mean_size": 5.9, "mean_absolute_difference_in_changes_between_members_as_percent_of_their_mean_size": 8.3}}}, {"quantity": "the largest rise on the whole way from the reactants to the products, any desorption included, in eV", "methods_and_checks": ["Plane-wave PAW DFT on slabs in VASP 6.6.1, with no zero-point terms. A learned potential proposed the structures, r²SCAN+rVV10 converged them, and any other method is a single point on those. Where 17 saddles from the same search were set against experiments, mostly for small molecules on silicon and metals, r²SCAN+rVV10's energy from the gas was off by 0.38 eV on average (70% of their mean size), and too low in 16. Against seven measured activation energies of eliminations from silanes, halodisilanes and germanes in the gas, r²SCAN+rVV10 with zero-point terms was off by 0.18 eV on average (8%), and missed our mark on the changes between like reactions (0.28 eV off, or about 100% of their mean size). On those molecules ωB97M-V (7%) and CCSD(T) (5%) met our marks. The highest step of one atom's removal didn't predict the measured activation energies of eight whole etches of Si and SiO₂, and missed our mark. Three of those, all by halogens or their atoms, had a stage for which no path to a stable product was found, and the other five were off by 0.8 eV on average (about 80%). These checks, and any counts of repeated searches, are from calculations in our DFT code, another code. The quickest 26 of 28 steps that were searched afresh in both codes had the same sort of outcome, though in one a search found only a part of the path. Their r²SCAN+rVV10 barriers and other energies differed by a mean 0.018 eV (under 2%), and by at most 0.05 eV but for two reaction energies (0.13 and 0.28 eV), whose searches probably found different products. The other 2 weren't compared. RPBE has no dispersion term, so can put a state that dispersion binds, as it does a large adsorbed molecule, far too high. The methods' agreement is therefore also counted without it. A value “on a cluster” is a hybrid's on the slab, corrected to the named method on a cluster that is cut from it, and so isn't independent of that hybrid's."], "members": [{"member": "HCl", "note": "No stable product was found. The bond may stay as a dative one, so this is an addition across it. In its adsorbed complex a proton is shared or has passed to a base."}, {"member": "HF", "note": "Its own record lists a doubt. The bond may stay as a dative one, so this is an addition across it.", "r²SCAN+rVV10": 1.45, "CCSD(T) on a cluster": 1.65, "HSE06-D3(BJ)": 1.55, "rev-vdW-DF2": 1.42, "RPBE": 1.68, "ωB97M-V on a cluster": 1.53}, {"member": "H₂O", "note": "Its own record lists a doubt. The bond may stay as a dative one, so this is an addition across it.", "r²SCAN+rVV10": 1.93, "CCSD(T) on a cluster": 2.12, "HSE06-D3(BJ)": 2.0, "rev-vdW-DF2": 1.86, "RPBE": 2.26, "ωB97M-V on a cluster": 2.05}], "agreement": {"margin": 0.03, "all methods but CCSD(T) on a cluster and RPBE and ωB97M-V on a cluster": {"on_each_member's_sign": {"agree": 2, "disagree": 0}, "on_each_pair's_order": {"agree": 1, "disagree": 0}}, "all methods": {"on_each_member's_sign": {"agree": 2, "disagree": 0}, "on_each_pair's_order": {"agree": 1, "disagree": 0}}, "HSE06-D3(BJ) against r²SCAN+rVV10": {"on_each_member's_sign": {"agree": 2, "disagree": 0}, "on_each_pair's_order": {"agree": 1, "disagree": 0}, "mean_difference": 0.085, "mean_absolute_difference_as_percent_of_the_mean_size": 5.0, "mean_absolute_difference_in_changes_between_members_as_percent_of_their_mean_size": 6.3}, "rev-vdW-DF2 against r²SCAN+rVV10": {"on_each_member's_sign": {"agree": 2, "disagree": 0}, "on_each_pair's_order": {"agree": 1, "disagree": 0}, "mean_difference": -0.05, "mean_absolute_difference_as_percent_of_the_mean_size": 3.0, "mean_absolute_difference_in_changes_between_members_as_percent_of_their_mean_size": 8.3}, "CCSD(T) on a cluster against r²SCAN+rVV10": {"on_each_member's_sign": {"agree": 2, "disagree": 0}, "on_each_pair's_order": {"agree": 1, "disagree": 0}, "mean_difference": 0.195, "mean_absolute_difference_as_percent_of_the_mean_size": 11.5, "mean_absolute_difference_in_changes_between_members_as_percent_of_their_mean_size": 2.1}, "RPBE against r²SCAN+rVV10": {"on_each_member's_sign": {"agree": 2, "disagree": 0}, "on_each_pair's_order": {"agree": 1, "disagree": 0}, "mean_difference": 0.28, "mean_absolute_difference_as_percent_of_the_mean_size": 16.6, "mean_absolute_difference_in_changes_between_members_as_percent_of_their_mean_size": 20.8}, "ωB97M-V on a cluster against r²SCAN+rVV10": {"on_each_member's_sign": {"agree": 2, "disagree": 0}, "on_each_pair's_order": {"agree": 1, "disagree": 0}, "mean_difference": 0.1, "mean_absolute_difference_as_percent_of_the_mean_size": 5.9, "mean_absolute_difference_in_changes_between_members_as_percent_of_their_mean_size": 8.3}}}, {"quantity": "the saddle's energy from the gas, in eV", "methods_and_checks": ["Plane-wave PAW DFT on slabs in VASP 6.6.1, with no zero-point terms. A learned potential proposed the structures, r²SCAN+rVV10 converged them, and any other method is a single point on those. Where 17 saddles from the same search were set against experiments, mostly for small molecules on silicon and metals, r²SCAN+rVV10's energy from the gas was off by 0.38 eV on average (70% of their mean size), and too low in 16. Against seven measured activation energies of eliminations from silanes, halodisilanes and germanes in the gas, r²SCAN+rVV10 with zero-point terms was off by 0.18 eV on average (8%), and missed our mark on the changes between like reactions (0.28 eV off, or about 100% of their mean size). On those molecules ωB97M-V (7%) and CCSD(T) (5%) met our marks. The highest step of one atom's removal didn't predict the measured activation energies of eight whole etches of Si and SiO₂, and missed our mark. Three of those, all by halogens or their atoms, had a stage for which no path to a stable product was found, and the other five were off by 0.8 eV on average (about 80%). These checks, and any counts of repeated searches, are from calculations in our DFT code, another code. The quickest 26 of 28 steps that were searched afresh in both codes had the same sort of outcome, though in one a search found only a part of the path. Their r²SCAN+rVV10 barriers and other energies differed by a mean 0.018 eV (under 2%), and by at most 0.05 eV but for two reaction energies (0.13 and 0.28 eV), whose searches probably found different products. The other 2 weren't compared. RPBE has no dispersion term, so can put a state that dispersion binds, as it does a large adsorbed molecule, far too high. The methods' agreement is therefore also counted without it. A value “on a cluster” is a hybrid's on the slab, corrected to the named method on a cluster that is cut from it, and so isn't independent of that hybrid's."], "members": [{"member": "HCl", "note": "No stable product was found. The bond may stay as a dative one, so this is an addition across it. In its adsorbed complex a proton is shared or has passed to a base."}, {"member": "HF", "note": "Its own record lists a doubt. The bond may stay as a dative one, so this is an addition across it.", "r²SCAN+rVV10": 0.59, "CCSD(T) on a cluster": 0.89, "HSE06-D3(BJ)": 0.79, "rev-vdW-DF2": 0.61, "RPBE": 1.13, "ωB97M-V on a cluster": 0.75}, {"member": "H₂O", "note": "Its own record lists a doubt. The bond may stay as a dative one, so this is an addition across it.", "r²SCAN+rVV10": 1.4, "CCSD(T) on a cluster": 1.67, "HSE06-D3(BJ)": 1.52, "rev-vdW-DF2": 1.38, "RPBE": 2.14, "ωB97M-V on a cluster": 1.59}], "agreement": {"margin": 0.03, "all methods but CCSD(T) on a cluster and RPBE and ωB97M-V on a cluster": {"on_each_member's_sign": {"agree": 2, "disagree": 0}, "on_each_pair's_order": {"agree": 1, "disagree": 0}}, "all methods": {"on_each_member's_sign": {"agree": 2, "disagree": 0}, "on_each_pair's_order": {"agree": 1, "disagree": 0}}, "HSE06-D3(BJ) against r²SCAN+rVV10": {"on_each_member's_sign": {"agree": 2, "disagree": 0}, "on_each_pair's_order": {"agree": 1, "disagree": 0}, "mean_difference": 0.16, "mean_absolute_difference_as_percent_of_the_mean_size": 16.1, "mean_absolute_difference_in_changes_between_members_as_percent_of_their_mean_size": 9.9}, "rev-vdW-DF2 against r²SCAN+rVV10": {"on_each_member's_sign": {"agree": 2, "disagree": 0}, "on_each_pair's_order": {"agree": 1, "disagree": 0}, "mean_difference": 0.0, "mean_absolute_difference_as_percent_of_the_mean_size": 2.0, "mean_absolute_difference_in_changes_between_members_as_percent_of_their_mean_size": 4.9}, "CCSD(T) on a cluster against r²SCAN+rVV10": {"on_each_member's_sign": {"agree": 2, "disagree": 0}, "on_each_pair's_order": {"agree": 1, "disagree": 0}, "mean_difference": 0.285, "mean_absolute_difference_as_percent_of_the_mean_size": 28.6, "mean_absolute_difference_in_changes_between_members_as_percent_of_their_mean_size": 3.7}, "RPBE against r²SCAN+rVV10": {"on_each_member's_sign": {"agree": 2, "disagree": 0}, "on_each_pair's_order": {"agree": 1, "disagree": 0}, "mean_difference": 0.64, "mean_absolute_difference_as_percent_of_the_mean_size": 64.3, "mean_absolute_difference_in_changes_between_members_as_percent_of_their_mean_size": 24.7}, "ωB97M-V on a cluster against r²SCAN+rVV10": {"on_each_member's_sign": {"agree": 2, "disagree": 0}, "on_each_pair's_order": {"agree": 1, "disagree": 0}, "mean_difference": 0.175, "mean_absolute_difference_as_percent_of_the_mean_size": 17.6, "mean_absolute_difference_in_changes_between_members_as_percent_of_their_mean_size": 3.7}}}, {"quantity": "the adsorption energy, in eV", "methods_and_checks": ["Plane-wave PAW DFT on slabs in VASP 6.6.1, with no zero-point terms. A learned potential proposed the structures, r²SCAN+rVV10 converged them, and any other method is a single point on those. Where 17 saddles from the same search were set against experiments, mostly for small molecules on silicon and metals, r²SCAN+rVV10's energy from the gas was off by 0.38 eV on average (70% of their mean size), and too low in 16. Against seven measured activation energies of eliminations from silanes, halodisilanes and germanes in the gas, r²SCAN+rVV10 with zero-point terms was off by 0.18 eV on average (8%), and missed our mark on the changes between like reactions (0.28 eV off, or about 100% of their mean size). On those molecules ωB97M-V (7%) and CCSD(T) (5%) met our marks. The highest step of one atom's removal didn't predict the measured activation energies of eight whole etches of Si and SiO₂, and missed our mark. Three of those, all by halogens or their atoms, had a stage for which no path to a stable product was found, and the other five were off by 0.8 eV on average (about 80%). These checks, and any counts of repeated searches, are from calculations in our DFT code, another code. The quickest 26 of 28 steps that were searched afresh in both codes had the same sort of outcome, though in one a search found only a part of the path. Their r²SCAN+rVV10 barriers and other energies differed by a mean 0.018 eV (under 2%), and by at most 0.05 eV but for two reaction energies (0.13 and 0.28 eV), whose searches probably found different products. The other 2 weren't compared. RPBE has no dispersion term, so can put a state that dispersion binds, as it does a large adsorbed molecule, far too high. The methods' agreement is therefore also counted without it. A value “on a cluster” is a hybrid's on the slab, corrected to the named method on a cluster that is cut from it, and so isn't independent of that hybrid's."], "members": [{"member": "HCl", "note": "Its own record lists a doubt. The bond may stay as a dative one, so this is an addition across it. In its adsorbed complex a proton is shared or has passed to a base.", "r²SCAN+rVV10": -1.09, "CCSD(T) on a cluster": -0.93, "HSE06-D3(BJ)": -1.1, "rev-vdW-DF2": -1.01, "RPBE": -0.56, "ωB97M-V on a cluster": -0.98}, {"member": "HF", "note": "Its own record lists a doubt. The bond may stay as a dative one, so this is an addition across it.", "r²SCAN+rVV10": -0.86, "CCSD(T) on a cluster": -0.76, "HSE06-D3(BJ)": -0.76, "rev-vdW-DF2": -0.81, "RPBE": -0.54, "ωB97M-V on a cluster": -0.78}, {"member": "H₂O", "note": "Its own record lists a doubt. The bond may stay as a dative one, so this is an addition across it.", "r²SCAN+rVV10": -0.53, "CCSD(T) on a cluster": -0.45, "HSE06-D3(BJ)": -0.48, "rev-vdW-DF2": -0.48, "RPBE": -0.13, "ωB97M-V on a cluster": -0.47}], "agreement": {"margin": 0.03, "all methods but CCSD(T) on a cluster and RPBE and ωB97M-V on a cluster": {"on_each_member's_sign": {"agree": 3, "disagree": 0}, "on_each_pair's_order": {"agree": 3, "disagree": 0}}, "all methods": {"on_each_member's_sign": {"agree": 3, "disagree": 0}, "on_each_pair's_order": {"agree": 2, "disagree": 0, "too_close_to_tell": 1}}, "HSE06-D3(BJ) against r²SCAN+rVV10": {"on_each_member's_sign": {"agree": 3, "disagree": 0}, "on_each_pair's_order": {"agree": 3, "disagree": 0}, "mean_difference": 0.0467, "mean_absolute_difference_as_percent_of_the_mean_size": 6.5, "mean_absolute_difference_in_changes_between_members_as_percent_of_their_mean_size": 19.6}, "rev-vdW-DF2 against r²SCAN+rVV10": {"on_each_member's_sign": {"agree": 3, "disagree": 0}, "on_each_pair's_order": {"agree": 3, "disagree": 0}, "mean_difference": 0.06, "mean_absolute_difference_as_percent_of_the_mean_size": 7.3, "mean_absolute_difference_in_changes_between_members_as_percent_of_their_mean_size": 5.4}, "CCSD(T) on a cluster against r²SCAN+rVV10": {"on_each_member's_sign": {"agree": 3, "disagree": 0}, "on_each_pair's_order": {"agree": 3, "disagree": 0}, "mean_difference": 0.113, "mean_absolute_difference_as_percent_of_the_mean_size": 13.7, "mean_absolute_difference_in_changes_between_members_as_percent_of_their_mean_size": 14.3}, "RPBE against r²SCAN+rVV10": {"on_each_member's_sign": {"agree": 3, "disagree": 0}, "on_each_pair's_order": {"agree": 2, "disagree": 0, "too_close_to_tell": 1}, "mean_difference": 0.417, "mean_absolute_difference_as_percent_of_the_mean_size": 50.4, "mean_absolute_difference_in_changes_between_members_as_percent_of_their_mean_size": 37.5}, "ωB97M-V on a cluster against r²SCAN+rVV10": {"on_each_member's_sign": {"agree": 3, "disagree": 0}, "on_each_pair's_order": {"agree": 3, "disagree": 0}, "mean_difference": 0.0833, "mean_absolute_difference_as_percent_of_the_mean_size": 10.1, "mean_absolute_difference_in_changes_between_members_as_percent_of_their_mean_size": 8.9}}}, {"quantity": "the reaction energy, in eV", "methods_and_checks": ["Plane-wave PAW DFT on slabs in VASP 6.6.1, with no zero-point terms. A learned potential proposed the structures, r²SCAN+rVV10 converged them, and any other method is a single point on those. Where 17 saddles from the same search were set against experiments, mostly for small molecules on silicon and metals, r²SCAN+rVV10's energy from the gas was off by 0.38 eV on average (70% of their mean size), and too low in 16. Against seven measured activation energies of eliminations from silanes, halodisilanes and germanes in the gas, r²SCAN+rVV10 with zero-point terms was off by 0.18 eV on average (8%), and missed our mark on the changes between like reactions (0.28 eV off, or about 100% of their mean size). On those molecules ωB97M-V (7%) and CCSD(T) (5%) met our marks. The highest step of one atom's removal didn't predict the measured activation energies of eight whole etches of Si and SiO₂, and missed our mark. Three of those, all by halogens or their atoms, had a stage for which no path to a stable product was found, and the other five were off by 0.8 eV on average (about 80%). These checks, and any counts of repeated searches, are from calculations in our DFT code, another code. The quickest 26 of 28 steps that were searched afresh in both codes had the same sort of outcome, though in one a search found only a part of the path. Their r²SCAN+rVV10 barriers and other energies differed by a mean 0.018 eV (under 2%), and by at most 0.05 eV but for two reaction energies (0.13 and 0.28 eV), whose searches probably found different products. The other 2 weren't compared. RPBE has no dispersion term, so can put a state that dispersion binds, as it does a large adsorbed molecule, far too high. The methods' agreement is therefore also counted without it. A value “on a cluster” is a hybrid's on the slab, corrected to the named method on a cluster that is cut from it, and so isn't independent of that hybrid's."], "members": [{"member": "HF", "note": "Its own record lists a doubt. The bond may stay as a dative one, so this is an addition across it. It's to the lowest product found. The path's own is +0.31 eV in r²SCAN+rVV10. ", "r²SCAN+rVV10": 0.08, "HSE06-D3(BJ)": 0.28, "rev-vdW-DF2": 0.16, "RPBE": 0.61}, {"member": "H₂O", "note": "Its own record lists a doubt. The bond may stay as a dative one, so this is an addition across it.", "r²SCAN+rVV10": 0.82, "CCSD(T) on a cluster": 0.92, "HSE06-D3(BJ)": 0.92, "rev-vdW-DF2": 0.81, "RPBE": 1.56, "ωB97M-V on a cluster": 0.89}], "agreement": {"margin": 0.03, "all methods but RPBE and CCSD(T) on a cluster and ωB97M-V on a cluster": {"on_each_member's_sign": {"agree": 2, "disagree": 0}, "on_each_pair's_order": {"agree": 1, "disagree": 0}}, "all methods": {"on_each_member's_sign": {"agree": 2, "disagree": 0}, "on_each_pair's_order": {"agree": 1, "disagree": 0}}, "HSE06-D3(BJ) against r²SCAN+rVV10": {"on_each_member's_sign": {"agree": 2, "disagree": 0}, "on_each_pair's_order": {"agree": 1, "disagree": 0}, "mean_difference": 0.15, "mean_absolute_difference_as_percent_of_the_mean_size": 33.3, "mean_absolute_difference_in_changes_between_members_as_percent_of_their_mean_size": 13.5}, "rev-vdW-DF2 against r²SCAN+rVV10": {"on_each_member's_sign": {"agree": 2, "disagree": 0}, "on_each_pair's_order": {"agree": 1, "disagree": 0}, "mean_difference": 0.035, "mean_absolute_difference_as_percent_of_the_mean_size": 10.0, "mean_absolute_difference_in_changes_between_members_as_percent_of_their_mean_size": 12.2}, "RPBE against r²SCAN+rVV10": {"on_each_member's_sign": {"agree": 2, "disagree": 0}, "on_each_pair's_order": {"agree": 1, "disagree": 0}, "mean_difference": 0.635, "mean_absolute_difference_as_percent_of_the_mean_size": 141.1, "mean_absolute_difference_in_changes_between_members_as_percent_of_their_mean_size": 28.4}}}]}